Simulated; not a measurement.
{"material": "amorphous B₆₄Si₁₉Al₁₇ oxynitride with 5% N", "nominal_atomic_percent": {"Al": 6.65, "B": 25.04, "N": 3.04, "O": 57.83, "Si": 7.43}, "how_its_cells_were_made": "The learned potential PET-MAD-S 1.6 cooled 6 melts of about 100 atoms (starting temperature 3000 to 4100 K) at 83 to 110 K/ps, with its pressure corrected to DFT's, to 45% of their starting temperature, and then to 300 K in a few ps. VASP, in r²SCAN+rVV10 without spin, then relaxed each glass's atoms and volume at 0 K. Springs kept the hot anions from pairing. So fast a quench leaves more disorder than a real glass has, and the composition may really crystallise or unmix.", "caution": "Some of these results are doubtful; see the notes after them.", "cell": "Number 5 of 6. One cell's values scatter about the glass's.", "atoms_in_the_cell": {"Al": 7, "B": 24, "N": 3, "O": 56, "Si": 7}, "structure": {"method": "A learned potential's quench, last relaxed in r²SCAN+rVV10 by our DFT code.", "cubic_cell_side_angstrom": 10.731, "positions_angstrom": {"Al": [[4.65, 5.3, 6.03], [7.75, 5.31, 10.43], [3.49, 3.7, 0.12], [6.75, 6.0, 7.55], [2.46, 2.76, 6.3], [3.68, 9.18, 5.23], [3.62, 5.97, 8.82]], "B": [[7.12, 3.92, 5.5], [0.38, 0.44, 8.01], [1.51, 2.73, 3.59], [3.12, 1.0, 4.32], [0.14, 9.43, 3.38], [3.79, 0.71, 8.18], [6.48, 9.18, 5.68], [8.34, 0.83, 2.47], [4.85, 1.14, 2.63], [8.52, 3.17, 1.52], [7.62, 9.39, 9.36], [6.09, 10.38, 7.65], [0.69, 6.57, 8.67], [8.3, 3.02, 7.6], [10.44, 1.89, 2.12], [0.02, 2.86, 7.71], [4.08, 3.29, 8.06], [6.73, 2.61, 3.39], [5.09, 1.51, 0.26], [10.64, 9.86, 5.85], [1.99, 10.25, 9.64], [1.12, 9.18, 1.05], [2.23, 7.65, 7.2], [6.35, 2.34, 8.96]], "N": [[8.88, 6.68, 0.15], [2.4, 2.21, 4.57], [2.03, 6.65, 8.06]], "O": [[3.87, 2.03, 0.05], [0.9, 1.82, 2.72], [5.59, 1.95, 3.52], [0.99, 3.35, 6.94], [7.76, 2.18, 2.41], [0.18, 1.69, 8.47], [0.41, 8.14, 0.56], [3.94, 6.71, 10.33], [4.97, 0.42, 7.57], [7.39, 8.74, 4.75], [7.8, 3.1, 6.31], [4.79, 6.86, 2.22], [8.77, 9.21, 8.65], [0.86, 10.2, 8.86], [7.45, 7.98, 2.27], [6.13, 1.63, 10.1], [9.65, 8.85, 3.2], [0.16, 0.19, 6.69], [7.1, 3.66, 4.14], [7.79, 3.99, 0.82], [5.44, 3.05, 8.25], [0.59, 5.96, 9.88], [2.34, 6.23, 2.62], [6.47, 6.57, 0.3], [6.89, 10.18, 6.54], [1.97, 9.89, 0.22], [4.01, 5.93, 4.62], [7.65, 2.26, 8.53], [7.83, 7.29, 7.17], [6.45, 5.03, 5.99], [1.04, 9.57, 2.36], [5.24, 8.67, 5.78], [2.08, 4.11, 1.01], [9.84, 8.82, 6.22], [1.17, 4.05, 3.49], [3.31, 8.36, 3.8], [7.56, 9.1, 10.69], [3.19, 10.59, 9.03], [7.33, 5.03, 8.82], [4.92, 6.2, 7.58], [3.65, 0.73, 3.04], [4.85, 4.57, 0.8], [0.06, 5.69, 1.7], [3.25, 1.98, 7.85], [9.63, 0.75, 2.11], [0.48, 9.94, 4.61], [2.49, 8.6, 6.45], [5.42, 0.87, 1.43], [3.39, 0.15, 5.32], [10.35, 7.13, 8.05], [9.55, 3.51, 7.8], [3.48, 4.18, 9.07], [6.44, 9.86, 8.85], [9.86, 3.01, 1.59], [3.8, 3.9, 6.69], [7.62, 10.57, 2.97]], "Si": [[8.06, 9.01, 3.34], [1.44, 4.98, 2.17], [10.53, 6.64, 0.42], [4.9, 6.17, 0.77], [9.17, 8.1, 7.52], [7.67, 7.68, 0.72], [3.62, 6.86, 3.36]]}}, "density": {"method": "The volume that VASP's r²SCAN+rVV10 gave after the learned potential's quench.", "known_error": "It was 4% from the measured density (root mean square) in 45 oxide glasses and dense films.", "g_per_cm3": 2.13}, "thermal_conductivity": {"method": "Calculated by the harmonic theory of Allen and Feldman, in r²SCAN+rVV10 without spin, by our plane-wave PAW DFT code. That relaxed the cell's atoms again at its volume, to 0.003 eV/Å, and found its force constants by perturbation theory, at 500 eV and Γ. They were interpolated to 4×4×4 wavevectors, with the long-ranged forces of the Born charges. A mode's diffusivity sums its couplings to the others by the heat flux, and we gave that sum's delta function a Gaussian's standard deviation of 1.9 meV, which is four spacings of the lower half of the modes. The modes have Bose–Einstein statistics, and the structure is frozen at every temperature. Anharmonicity, the long free paths of sound waves, any electrons' heat and a film's interfaces are left out.", "known_error": "It usually reads low, and it failed its check on films. For about 55 bulk oxide glasses at room temperature, it gave a median 0.8 of the measured value, and 0.65 to 1.1 for eight in ten. About a quarter of those were measured as diffusivities, which we multiplied by our own heat capacities. For 19 oxide and nitride films the median was 0.8 too, but that range was 0.5 to 1.6, and it predicted the changes between one laboratory's films no better than assuming none. In–Zn and In–Ga–Zn oxides read 0.45 to 0.75, and no oxide of Hf or Zr could be checked. Other temperatures are nearly unchecked, and the cold values can be much lower still, as Si₃N₄'s was at 100 K.", "cautions": ["Some of these results are doubtful; see the notes after them."], "at_300_k_w_per_m_k": 0.756, "along_x_y_and_z_at_300_k_w_per_m_k": [0.769, 0.575, 0.923], "by_temperature_w_per_m_k": {"100 K": 0.357, "150 K": 0.495, "200 K": 0.602, "250 K": 0.687, "300 K": 0.756, "400 K": 0.861, "500 K": 0.937, "600 K": 0.991}, "notes_on_the_results": {"cautions": ["In this cell, some interpolated modes away from Γ are imaginary, and are left out."]}}, "dielectric_response": {"method": "Perturbation theory in r²SCAN+rVV10 by our DFT code, on a shifted 2×2×2 mesh, with the ions' part from the harmonic modes at Γ. One soft mode can dominate that part in a cell.", "known_error": "These weren't themselves checked against measurements. In 356 oxide cells both constants were a median 2% above those of a method in VASP, whose static constant erred by about 25% against measured oxides. That one was 1.6 to 1.8 times too high for five of nine films with much La or Zr, and only 0.4 to 0.6 of the four highest measured constants, those of Nb₂O₅, SrTa₂O₆, LaLuO₃ and a bismuth borate.", "electronic_dielectric_constant": 2.3, "static_dielectric_constant": 4.11, "mean_born_charges_e": {"Al": 2.63, "B": 2.26, "N": -1.89, "O": -1.6, "Si": 3.24}}, "notes_on_the_results": {"caution": ["In this cell, as last relaxed in r²SCAN+rVV10 by our DFT code, boron has only two neighbours within 2 Å at 1 of 24 sites. The learned potential's fast quench often leaves such atoms, which a real glass needn't have. In r²SCAN+rVV10, cells with them typically have a harmonic mode at 1,800 to 2,100 cm⁻¹, which cells without them lack."]}, "run_times": ["r²SCAN+rVV10 relaxation, perturbation theory with a field and Allen–Feldman sums in our DFT code (97 atoms): 444 s on 16 vCPUs (AMD EPYC)."]}